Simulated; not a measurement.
{"formula": "YFe4P2", "space_group": "P4_2/mnm", "property": "plasma frequency and Fermi velocity", "method": {"name": "r²SCAN", "program": "The DFT code and BoltzTraP2 26.3.1", "known_error": "In our tests on 28 metals, its plasma frequencies missed the measured ones by 13% in the median and were mostly too high, most of all in the magnets Fe and FeSn, at 1.7 and 2.6 times the measured."}, "notes": ["BoltzTraP2 interpolated the bands from 1755 irreducible k-points. The sums over the Fermi surface are at 300 K, without spin–orbit coupling. The plasma frequency is Drude's, unscreened. All electrons are taken to have one mean free path λ, which isn't calculated. Correlations that make electrons heavier are left out.", "These are the figures of the magnetic order that is given, and can change much with that order.", "The remaining notes are on the crystal's structure and ground state.", "r²SCAN puts the magnetic metals Cr, Fe and Co too low in energy beside many of their compounds, so one that has been made can seem unstable, most of all where that element is among its competing phases.", "r²SCAN can give a metal moments that are too large, or that the real one lacks, and can choose the wrong order."], "structure": {"cell": {"a": 7.343, "c": 3.604}, "sites": [["Y", "2a", 0, 0, 0], ["Fe", "8i", 0.1583, 0.5838, 0], ["P", "4f", 0.2852, 0.2852, 0]], "relaxed_in": "r²SCAN", "starting_structure": "a calculated one, made by putting other elements into a structure from the Materials Project or the Crystallography Open Database and relaxing it with the learned potential PET-OMat"}, "values": {"plasma_frequency_eV": 2.62, "rms_fermi_velocity_1e5_m_per_s": 2.64, "resistivity_times_mean_free_path_1e-16_ohm_m2": 22.4, "lowest_plasma_frequency_eV": 2.15, "highest_plasma_frequency_eV": 3.37, "resistivity_times_mean_free_path_along_best_axis_1e-16_ohm_m2": 15.9, "resistivity_times_mean_free_path_along_worst_axis_1e-16_ohm_m2": 28.2, "spin_polarisation_of_current_percent": 7}, "ground_state": {"method": "r²SCAN", "program": "dft", "energy_above_hull_meV_per_atom": 40, "magnetic_order": "ferromagnetic"}, "notes_on_the_results": {"notes": ["The plasma frequency is 2.15 eV in the ab plane and 3.37 along c, with a root mean square of 2.62.", "The resistivity times λ is 28.2 × 10⁻¹⁶ Ω m² in the ab plane and 15.9 along c, with a harmonic mean of 22.4.", "The mean plasma frequency is 1.92 eV for the majority spin and 1.78 eV for the minority spin, which add in squares. In these sums the two spins have 0.08 and 0.44 states per eV and atom, with root-mean-square velocities of 4.88 and 1.96 × 10⁵ m/s. With one relaxation time, the current's spin polarisation is 7%, in favour of the majority spin."]}, "run_times": {"this_property": ["r²SCAN single point with band energies, 14 runs (14 atoms, 448 k-points, spin-polarised): from 19 s (bands at 54 k-points) to 46 s (bands at 320 k-points) on 16 vCPUs (AMD EPYC), summing to 7.8 min.", "BoltzTraP2, band interpolation and Boltzmann transport, 5 runs (14 atoms, 15 bands): from 5 s (54 irreducible k-points) to 28 s (1,755 irreducible k-points) on 4 vCPUs (Intel Xeon), summing to 52 s.", "Together these used 2.1 vCPU-hours."]}}